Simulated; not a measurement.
{"formula": "BaGaSi", "space_group": "P-6m2", "property": "relaxed structure and formation energy", "method": {"name": "r²SCAN", "program": "dft", "known_error": "On alloys and other crystals with few anions or none in our tests, it missed measured formation enthalpies by 0.05 eV per atom and volumes by 1.5% on average. Its competing phases and elements may have used any of our builds. Put on one zero, their energies agreed within 0.13 meV per atom in nine of ten, but about one magnetic run in fifty ended in another state."}, "notes": ["A learned potential took the relaxation's first steps, and DFT finished it. No distortion of lower symmetry was looked for, except any that an order of spins or orbitals brings, so the crystal may be unstable against one.", "The hull is built from a list of measured and predicted phases of these elements, in the same method. Most of those were relaxed by a learned potential and then loosely by DFT, which in a few left the potential's cell as it was.", "The states at the Fermi level are averaged over about 0.1 eV.", "The formation energy is relative to bcc Ba, α-Ga and diamond Si.", "The relaxed crystal is itself among the listed phases, one from the Materials Project."], "structure": {"cell": {"a": 4.234, "c": 5.164}, "sites": [["Ba", "1a", 0, 0, 0], ["Ga", "1d", "1/3", "2/3", 0.5], ["Si", "1f", "2/3", "1/3", 0.5]], "relaxed_in": "r²SCAN", "before_relaxation": {"source": "a calculated one from the Materials Project", "space_group": "P-6m2", "cell": {"a": 4.238, "c": 5.182}, "sites": [["Ba", "1a", 0, 0, 0], ["Ga", "1d", "1/3", "2/3", 0.5], ["Si", "1f", "2/3", "1/3", 0.5]]}}, "values": {"formation_energy_eV_per_atom": -0.555, "energy_above_hull_meV_per_atom": 0, "cohesive_energy_eV_per_atom": 3.74, "band_gap_eV": 0.0, "states_at_fermi_level_per_eV_per_atom": 0.4, "unenhanced_sommerfeld_coefficient_mJ_per_K2_per_mol_of_atoms": 0.94, "density_g_per_cm3": 4.87, "volume_Å3_per_atom": 26.73, "magnetic_order": "none", "dimensions_of_bonding": 3, "is_polar": false, "nearest_neighbours_Å": {"Ga–Si": 2.44, "Ba–Ga": 3.56}, "neighbours": {"Ba": "6 Ga at 3.56 Å, 6 Si at 3.56 Å and 6 Ba at 4.23 Å", "Ga": "3 Si at 2.44 Å and 6 Ba at 3.56 Å", "Si": "3 Ga at 2.44 Å and 6 Ba at 3.56 Å"}, "lowest_mixture_of_other_formulas": [{"formula": "Ba4Ga5Si3", "space_group": "Fmm2", "share_of_atoms": 0.8, "formation_energy_eV_per_atom": -0.572, "structure_is_from": "our own calculations"}, {"formula": "BaSi2", "space_group": "Pnma", "share_of_atoms": 0.2, "formation_energy_eV_per_atom": -0.456, "structure_is_from": "the Materials Project"}], "energy_above_that_mixture_meV_per_atom": -6}, "notes_on_the_results": {"notes": ["Another structure of this formula, one built by analogy with a form of BaGaGe, in space group P6_3/mmc, is level with the crystal, and has nearly the same volume.", "No lower state came from starting with parallel or opposed spins."]}, "run_times": {"relaxation_and_ground_state": ["The learned potential PET-MAD, first guess at the structure, which DFT may not use (3 atoms): 9 s on 4 vCPUs (AMD EPYC).", "r²SCAN single point, 10 runs: from 6 s (3 atoms, 567 k-points, light settings) to 29 s (6 atoms, 432 k-points, spin-polarised, light settings) on 4 vCPUs (AMD EPYC), summing to 1.9 min.", "r²SCAN relaxation (3 atoms, 567 k-points, 5 steps): 9 s on 4 vCPUs (AMD EPYC).", "r²SCAN relaxation (3 atoms, 3,328 k-points, 5 steps): 10 s on 16 vCPUs (AMD EPYC).", "r²SCAN single point with band energies (3 atoms, 648 k-points, bands at 228 k-points): 13 s on 4 vCPUs (AMD EPYC).", "Together these used 12 vCPU-minutes."]}}